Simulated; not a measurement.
{"formula": "Zn4InGaO7", "space_group": "P6_3/mmc", "property": "barrier to an ion's migration", "of": {"ion": "Zn", "charge": 2, "mechanism": "vacancy", "path": "the easiest"}, "method": {"name": "HSE06 in a supercell, on paths from nudged elastic bands in the learned potential PET-MAD", "program": "The DFT code, with UPET 0.3.1 and ASE 3.30 for the paths", "known_error": "In our tests on 21 barriers of charged defects in insulators, nearly all of them vacancies, HSE06 missed the measured one by 0.16 eV on average and was too low in 17, where r²SCAN missed by 0.13 eV."}, "notes": ["The barrier is the least energy, above the lowest form of one isolated vacancy, at which the hops that were found join into an endless path. The energy to make the vacancy, its binding to other defects, and zero-point motion are left out.", "The supercell has 182 atoms and repeats every 8.7 Å, with the crystal's lattice held. The vacancy is made by removing Zn²⁺, against a uniform background charge, so no polaron goes with it. The lattice is r²SCAN's, and HSE06's own could give another barrier. The potential has no notion of charge, so its own energies may be those of another charge.", "The potential's own figures and the size corrections come from structures that the learned potential PET-MAD relaxed and DFT didn't. The potential was trained on r²SCAN, and has no notion of charge.", "HSE06 samples the supercell's whole zone with one special k-point.", "An element's sites are numbered in the order in which the structure lists them.", "The search follows a limited number of forms and hops, and can miss a lower path.", "Fixed settings of the search for hops, unless a run says otherwise: BFGS relaxes the defect's forms to 0.015 eV/Å or for 150 steps, whichever comes first. Each hop is first relaxed halfway along, in up to 5 of the roomiest ways past the atoms in between. Only hops that may bear on a barrier, and a few more, get a band, by one of those ways. Another way gets one only if its middle lies below that band's top, so a lower way can be missed. A band starts with 5 to 9 images between its ends, and has springs of 1 eV/Å² and the improved tangent. FIRE moves it to 0.3 eV/Å or for 25 steps, and then, with its top image climbing and looser limits for the others, to 0.04 eV/Å or for 80 steps. A band that passes a resting place is split there. A top image that hasn't settled is then moved on its own, by BFGS. A hop is given up if its ends relax to other places, if over 0.12 eV/Å is left on its top image, or if an atom jumps over 2.2 Å between images. In a larger cell BFGS relaxes each form and saddle to 0.01 eV/Å or for 110 steps, with a saddle kept from moving along its band. Any band still running 120 minutes into the search is stopped, and so is any relaxation at 180 minutes.", "Fixed settings of DFT's correction of a hop: it takes up to 10 quasi-Newton steps, which start from the potential's force constants and move no atom over 0.2 Å. They end once the next is predicted to change the energy by under 0.02 eV, or 0.06 after the last that is allowed, and that change is added. A saddle whose first forces reach 0.15 eV/Å (rms) is also tested by a step off it, if any step is left. HSE06 takes its own such steps after the semilocal functional's, from that one's geometry and force constants wherever it has settled the cell.", "The remaining notes are on the crystal's structure and ground state.", "The gap of an oxide of Zn, Cd, In or tetravalent Sn in r²SCAN is often half the real one."], "structure": {"cell": {"a": 3.279, "c": 32.833}, "sites": [["Zn", "4e", 0, 0, 0.1713], ["Zn", "4f", "1/3", "2/3", 0.0928], ["In", "2a", 0, 0, 0], ["Ga", "2c", "1/3", "2/3", 0.25], ["O", "2b", 0, 0, 0.25], ["O", "4e", 0, 0, 0.1114], ["O", "4f", "1/3", "2/3", 0.0331], ["O", "4f", "1/3", "2/3", 0.19]], "relaxed_in": "r²SCAN", "starting_structure": "a calculated one from the Materials Project"}, "values": {"barrier_eV": 1.24, "path_crosses_the_crystal": "in the ab plane", "hops_calculated_in_DFT": [{"between": "Zn1 and Zn2", "length_Å": 3.2, "saddle_above_the_lowest_form_eV": 1.24}, {"between": "Zn1 and Zn1", "length_Å": 3.28, "direction": "along a", "saddle_above_the_lowest_form_eV": 1.29}, {"between": "Zn2 and Zn2", "length_Å": 3.28, "direction": "along a", "saddle_above_the_lowest_form_eV": 1.57}], "neighbours_of_the_moving_ion": {"at_the_limiting_saddle": "2 O at 1.77 to 1.85 Å", "nearest_other_atom_there": "O at 2.73 Å", "nearest_O_there_had_they_not_moved": "1.48 to 1.72 Å", "nearest_O_when_it_is_on_its_lattice_site": "4 at 1.96 to 1.99 Å"}, "size_correction_in_the_barrier_eV": -0.01, "by_the_learned_potential_alone": {"barrier_eV": 1.18, "energies_along_the_limiting_hop_without_size_correction_eV": [0.0, 0.14, 0.47, 0.83, 1.19, 0.64, 0.38], "limiting_hop_bows_by_Å": 0.3}}, "ground_state": {"method": "r²SCAN", "program": "dft", "energy_above_hull_meV_per_atom": 13, "magnetic_order": "none"}, "notes_on_the_results": {"notes": ["As the potential relaxes it, without DFT, the vacancy is lowest at Zn1. It is 0.38 eV higher at Zn2.", "Each energy has its own size correction, for the strain between the defect and its periodic copies, which the potential finds in a cell of 364 atoms. The nearest copies lie hardly farther off in the larger cell, so it shows only part of the strain. By a sum over point charges, the charge's interaction with its copies makes the barrier too low by about 0.5 eV divided by the static permittivity, which wasn't calculated.", "For comparison, r²SCAN by the DFT code puts the limiting saddle 1.16 eV above the same form of the vacancy, with the same correction for the cell's size, where HSE06 has 1.24.", "On the vacancy as r²SCAN had relaxed it, HSE06 found forces of 0.08 eV/Å (rms), and took 1 step, which moved atoms by up to 0.02 Å. On the saddle as r²SCAN had relaxed it, HSE06 found forces of 0.08 eV/Å (rms), and took 1 step, which moved atoms by up to 0.03 Å.", "Of 4 candidate hops, the potential has a finished band for 3. Those with no finished band include one from Zn1 to Zn2, of 4.58 Å, whose roughly relaxed middle lies at 2.78 eV.", "In the supercell the potential has 1.19 eV for the saddle that limits its own easiest path, and on the same structures, with no atom moved, a second potential, PET-OMat, has 1.33 eV."]}, "run_times": {"this_property": ["HSE06 single point (26 atoms, 16 k-points): 11 s on 16 vCPUs (AMD EPYC).", "HSE06 single point, 10 runs (181 atoms, 1 k-point, charged cell): 2.1 to 5.1 min each on 32 vCPUs (AMD EPYC), summing to 31 min.", "r²SCAN single point (26 atoms, 16 k-points): 10 s on 4 vCPUs (AMD EPYC).", "r²SCAN single point, 15 runs (181 atoms, 1 k-point, charged cell): 28 to 50 s each on 16 vCPUs (AMD EPYC), summing to 9.4 min.", "The learned potential PET-MAD, relaxations and nudged elastic bands for a vacancy's hops, then single points of the smaller cell in PET-OMat (181 atoms, at least 3 paths, minima and saddles relaxed again with 363 atoms): 9.3 min on 16 vCPUs (AMD EPYC).", "The learned potential PET-MAD, finite-difference Hessian to precondition DFT's steps, 4 runs (181 atoms): 6.5 to 7.5 min each on 4 vCPUs (AMD EPYC), summing to 28 min.", "Together these used 23 vCPU-hours."]}}